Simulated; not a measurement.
{"formula": "LaPdPtSi", "space_group": "P4/nmm", "property": "orbital make-up of the electronic states", "method": {"name": "r²SCAN, with Löwdin's projections of the states", "program": "our DFT code", "known_error": "In our tests on 61 crystals, our DFT code and VASP agreed within 0.05 eV on a centre and 1 point on a share nine times in ten, but another choice of orbitals often changes a share by 10 to 60% of itself, and typically moves a centre by 0.1 eV, or by 0.3 for an early metal's d and 0.7 for a metal's p."}, "notes": ["Our DFT code projects the states on free atoms' orbitals, made orthogonal by Löwdin's method, and our own script averages over energy, so counts and shares are approximate.", "A shell's centre is the mean energy of the middle 80% of its filled states, over all its element's atoms, and its marks are the means around their 10% and 90% points. Its count includes its share of the bonds, so a formally empty shell has one too.", "Energies are from the Fermi level, and states are counted down to −12 eV, or −17 for La 5d and Si 3p. A shell may have gaps between its marks, so its centre is a mean and needn't be a level. Weight in a distant band can pull a mark far out, and the centre too.", "Densities of states are of both spins, and are converged to about 5%, except beside narrow peaks and in dips. Those at the Fermi level are averaged over about 0.1 eV, so beside a steep edge they take in its tail.", "The rest of the states lies in shells that aren't named, such as most elements' outer s, or in no orbital, as between the atoms. Most metals' empty p shells aren't projected on, so their neighbours' counts and shares take in part of that weight.", "The d shell of La is wide enough to take in part of the neighbours' states, so its weight in the filled states and at the Fermi level can be too high.", "The f shell of La is empty in the free atom, so its count is mixed in from other states, and its weight in the filled states and at the Fermi level depends much on the projection.", "These states are calculated without spin–orbit coupling, which would split Pt 5d."], "values": {"filled_shells": {"La 5d": {"electrons_per_atom": 2.1, "centre_eV": -3.04, "lower_mark_eV": -6.3, "upper_mark_eV": -0.5}, "La 4f": {"electrons_per_atom": 0.2, "centre_eV": -2.45, "lower_mark_eV": -4.4, "upper_mark_eV": -0.3}, "Pd 4d": {"electrons_per_atom": 9.2, "centre_eV": -4.09, "lower_mark_eV": -5.9, "upper_mark_eV": -2.4}, "Pt 5d": {"electrons_per_atom": 9.0, "centre_eV": -3.38, "lower_mark_eV": -4.5, "upper_mark_eV": -2.5}, "Si 3p": {"electrons_per_atom": 2.7, "centre_eV": -3.83, "lower_mark_eV": -5.9, "upper_mark_eV": -0.6}}, "states_at_the_fermi_level_per_eV_per_atom": 0.48, "mean_states_per_eV_per_atom_in_ranges_from_the_fermi_level": {"−1.5 to 0 eV": 0.43, "−0.3 to 0 eV": 0.45, "0 to 0.3 eV": 0.49, "0 to 1.5 eV": 0.59}, "shares_at_the_fermi_level_percent": {"La 5d": 27, "Si 3p": 25, "Pd 4d": 16, "Pt 5d": 8, "La 4f": 4, "the rest": 20}, "states_at_the_fermi_level_per_eV_per_atom_of_its_element": {"La 5d": 0.52, "La 4f": 0.075, "Pd 4d": 0.3, "Pt 5d": 0.15, "Si 3p": 0.48}}, "structure": {"origin_choice": 2, "cell": {"a": 4.117, "c": 9.682}, "sites": [["La", "2c", 0.25, 0.25, 0.2886], ["Pd", "2a", 0.75, 0.25, 0], ["Pt", "2c", 0.25, 0.25, 0.6174], ["Si", "2c", 0.25, 0.25, 0.8651]], "relaxed_in": "r²SCAN", "starting_structure": "a calculated one from the Alexandria database"}, "ground_state": {"method": "r²SCAN", "program": "our DFT code", "energy_above_hull_meV_per_atom": 105, "magnetic_order": "none"}, "notes_on_the_results": {"notes": ["Within 1.5 eV of the Fermi level the density of states, per eV and atom and averaged over about 0.1 eV, is highest (0.84) at +1.00 eV. Within 1.5 eV of the Fermi level it is lowest (0.27) at −0.75 eV."]}, "run_times": {"this_property": ["Our DFT code, r²SCAN single point with density of states (8 atoms, 324 k-points, 1,792-point k-mesh for the density of states): 26 s on 16 vCPUs (Intel Xeon)."]}}